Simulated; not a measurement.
{"formula": "Cs2TeI2Cl4", "space_group": "I4/mmm", "property": "spin–orbit splittings at the band edges", "method": {"name": "r²SCAN with spin–orbit coupling", "program": "dft", "known_error": "In our tests on 11 semiconductors with no atom heavier than tellurium, r²SCAN's split-off energies were typically 5% under the measured ones (in Carrier and Wei, arXiv:cond-mat/0403409), while its gaps are usually too narrow, and its spin splittings have had only one test against measurement (Sakano et al., arXiv:1205.3005)."}, "notes": ["The bands, and so the gap, were made self-consistent with spin–orbit coupling, with no atom moved.", "The crystal has an inversion, which with time reversal keeps every level twofold, so no band's spins are split.", "Coordinates of k are in the reciprocal axes of the conventional cell.", "The remaining notes are on the crystal's structure and ground state.", "The gap of a halide in r²SCAN+rVV10 is typically 25 to 35% too narrow, by our tests.", "With spin–orbit coupling a gap in r²SCAN+rVV10 is usually too narrow, so it needn't be nearer the real one than the gap without."], "structure": {"cell": {"a": 7.935, "c": 10.222}, "sites": [["Cs", "4d", 0, 0.5, 0.25], ["Te", "2a", 0, 0, 0], ["I", "4e", 0, 0, 0.2868], ["Cl", "8h", 0.2278, 0.2278, 0]], "relaxed_in": "r²SCAN+rVV10", "starting_structure": "a calculated one, made by putting other elements into a structure from the Materials Project or the Crystallography Open Database and relaxing it with the learned potential PET-OMat"}, "values": {"r²SCAN_gap_without_the_coupling_eV": 1.85, "r²SCAN_gap_with_the_coupling_eV": 1.73, "valence_top_at": "near k = (0, 0, 0.92)", "conduction_bottom_at": "zone-boundary point k = (0.5, 0, 0.5)", "valence_spin_splitting_meV": 0, "valence_spin_splitting_coefficient_α_eV_Å": 0, "conduction_spin_splitting_meV": 0, "conduction_spin_splitting_coefficient_α_eV_Å": 0}, "ground_state": {"method": "r²SCAN+rVV10", "program": "dft", "energy_above_hull_meV_per_atom": 18, "magnetic_order": "none"}, "notes_on_the_results": {"notes": ["Without the coupling, neither edge is a threefold level that lies clear of the other bands, so no split-off energy is given.", "The remaining notes are on the crystal's structure and ground state.", "The crystal's relaxation began in space group I4/m with 9 atoms in the primitive cell, and ended within 0.03 Å of the higher symmetry of space group I4/mmm."]}, "run_times": {"this_property": ["r²SCAN single point, 2 runs (9 atoms): 8 s (3×3×3 k-mesh) and 14 s (5×5×5 k-mesh) on 4 vCPUs (Intel Xeon).", "r²SCAN single point with band energies, 2 runs (9 atoms, 3×3×3 k-mesh): 9 s (bands at 24 k-points) and 11 s (bands at 39 k-points) on 4 vCPUs (AMD EPYC).", "r²SCAN+SOC single point with band energies (9 atoms, 3×3×3 k-mesh, with a search for the band edges over many further k-points): 6 s on 16 vCPUs (AMD EPYC).", "Together these used 4.4 vCPU-minutes."]}}